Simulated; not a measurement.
{"formula": "RbLiThS3", "space_group": "Cmcm", "property": "barrier to an ion's migration", "of": {"ion": "Li", "charge": 1, "mechanism": "vacancy", "path": "the easiest"}, "method": {"name": "r²SCAN+rVV10 in a supercell, on paths from nudged elastic bands in the learned potential PET-MAD", "program": "The DFT code, with UPET 0.3.1 and ASE 3.30 for the paths", "known_error": ""}, "notes": ["The barrier is the least energy, above the lowest form of one isolated vacancy, at which the hops that were found join into an endless path. The energy to make the vacancy, its binding to other defects, and zero-point motion are left out.", "The supercell has 60 atoms and repeats every 10.8 Å, with the crystal's lattice held. The vacancy is made by removing Li⁺, against a uniform background charge, so no polaron goes with it.", "The potential's own figures, the neighbours at the saddle and the size corrections come from structures that the learned potential PET-MAD relaxed and DFT didn't. The potential was trained on r²SCAN, and has no notion of charge.", "Each energy has its own size correction, for the strain between the defect and its periodic copies, which the potential finds in a cell of 240 atoms.", "The search follows a limited number of forms and hops, and can miss a lower path.", "Fixed settings of the search for hops, unless a run says otherwise: BFGS relaxes the defect's forms to 0.015 eV/Å or for 150 steps, whichever comes first. Each hop is first relaxed halfway along, in up to 5 of the roomiest ways past the atoms in between. Only hops that may bear on a barrier, and a few more, get a band, by one of those ways. Another way gets one only if its middle lies below that band's top, so a lower way can be missed. A band starts with 5 to 9 images between its ends, and has springs of 1 eV/Å² and the improved tangent. FIRE moves it to 0.3 eV/Å or for 25 steps, and then, with its top image climbing and looser limits for the others, to 0.04 eV/Å or for 80 steps. A band that passes a resting place is split there. A top image that hasn't settled is then moved on its own, by BFGS. A hop is given up if its ends relax to other places, if over 0.12 eV/Å is left on its top image, or if an atom jumps over 2.2 Å between images. In a larger cell BFGS relaxes each form and saddle to 0.01 eV/Å or for 110 steps, with a saddle kept from moving along its unstable mode, or along its band if none is found. It counts as lost there if its fastest atom's distance to one of its 4 nearest neighbours changes by over 0.3 Å. Any band still running 120 minutes into the search is stopped, and so is any relaxation at 180 minutes.", "Fixed settings of the denser bands in PET-MAD: up to 12 hops that still have no saddle, and may decide the easiest path or the barrier that was asked for, get such bands from two starts, and keep the lower. Those have 7 to 35 images between their ends, whatever number the run has set, and springs of 5 eV/Å². FIRE moves them whole for up to 250 steps, and only then do their top images climb, by BFGS. They are given up 220 minutes into the search, and in this potential the search's other two limits on time are 180 minutes longer than usual.", "Fixed settings of DFT's correction of a hop: it takes up to 10 quasi-Newton steps, which start from the potential's force constants and move no atom over 0.2 Å. They end once the next is predicted to change the energy by under 0.02 eV, or 0.06 after the last that is allowed, and that change is added. A saddle whose first forces reach 0.15 eV/Å (rms) is also tested by a step off it, if any step is left.", "The values leave out spin–orbit coupling.", "The remaining notes are on the crystal's structure and ground state.", "The gap in r²SCAN+rVV10 is typically 20 to 30% too narrow, by our tests."], "caution": "Some of these results are doubtful; see the notes after them.", "structure": {"cell": {"a": 4.193, "b": 14.026, "c": 10.802}, "sites": [["Rb", "4c", 0, 0.2603, 0.25], ["Li", "4c", 0, 0.5389, 0.25], ["Th", "4a", 0, 0, 0], ["S", "4c", 0, 0.9479, 0.25], ["S", "8f", 0, 0.3765, 0.5569]], "relaxed_in": "r²SCAN+rVV10", "starting_structure": "a calculated one from the Open Quantum Materials Database"}, "values": {"barrier_eV": 1.44, "path_crosses_the_crystal": "along a", "hops_calculated_in_DFT": [{"between": "two Li sites", "length_Å": 4.19, "direction": "along a", "saddle_above_the_lowest_form_eV": 1.44}], "neighbours_of_the_moving_ion": {"at_the_limiting_saddle": "1 S at 2.29 Å and 1 Rb at 2.70 Å", "nearest_other_atom_there": "S at 2.79 Å", "nearest_S_there_had_they_not_moved": "2.03 Å", "nearest_S_when_it_is_on_its_lattice_site": "4 at 2.40 to 2.45 Å"}, "size_correction_in_the_barrier_eV": 0.02, "by_the_learned_potential_alone": {"barrier_eV": 1.44, "energies_along_the_limiting_hop_without_size_correction_eV": [0.0, 0.24, 0.65, 1.01, 1.29, 1.42, 1.28, 0.99, 0.64, 0.24, 0.0], "limiting_hop_bows_by_Å": 0.8}}, "ground_state": {"method": "r²SCAN+rVV10", "program": "dft", "energy_above_hull_meV_per_atom": 0, "magnetic_order": "none"}, "notes_on_the_results": {"notes": ["For the vacancy and the saddle, DFT's energy is that of a structure which the potential relaxed and DFT didn't, since DFT's forces on it were already small.", "On the potential's vacancy and saddle, r²SCAN+rVV10 found forces of 0.04 eV/Å (rms), for which the change from relaxing, under 0.02 eV, was only estimated.", "Of 2 candidate hops, the potential has a finished band for each. With no correction for the cell's size, it has the limiting hop's top at 1.42 eV. The lowest hop that this calculation left to the potential is one of 5.51 Å in the bc plane, with its top at 1.96 eV by a path that bows 3.6 Å.", "By the potential alone, on structures that it relaxed and with its size corrections, joining hops into one network in the ac plane takes 0.43 eV more than its own easiest path. As the potential relaxes it, the path of that network's highest hop bows 3.6 Å, so there may be other ways between its ends, which weren't followed.", "No barrier is given for all three directions, since Li's sites don't join up in all three directions by hops of up to 6.3 Å, the longest that the search follows.", "To the potential this lattice is squeezed, with a mean pressure of 1.0 GPa, which can shift its own values.", "In the supercell the potential has 1.42 eV for the saddle that limits its own easiest path, and on the same structures, with no atom moved, a second potential, PET-OMat, has 1.41 eV."]}, "run_times": {"this_property": ["The learned potential PET-MAD, relaxations and nudged elastic bands for a vacancy's hops, then single points of the smaller cell in PET-OMat (59 atoms, at least 2 paths, minima and saddles relaxed again with 239 atoms): 6.1 min on 16 vCPUs (AMD EPYC).", "The learned potential PET-MAD, finite-difference Hessian to precondition DFT's steps, 2 runs (59 atoms): 39 to 42 s each on 4 vCPUs (AMD EPYC).", "r²SCAN+rVV10 single point, 2 runs (59 atoms, 1 k-point, charged cell): 59 s each on 4 vCPUs (Intel Xeon).", "Together these used 1.8 vCPU-hours."]}}